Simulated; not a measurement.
{"material": "amorphous SiO₂/largely crystalline HfO₂ with an oxide layer of 75% Y and 25% Nb", "family": "dipole layers between amorphous silica and largely crystalline hafnia", "design": {"dopant": "Nb", "codopant": "Y", "share": 75}, "added_cations_1e14_per_cm2": {"Nb": 1.81, "Y": 5.44}, "method": "Learned potentials made this structure. NEP89 quenched the two films, and PET-MAD relaxed them, and then, with every mass set to 25 u, melted the middle of the stack at 5000 K, held it at 3200 K for 4.5 ps, cooled it to 1400 K in 9 ps and then to 100 K, and relaxed it. r²SCAN at 500 eV (PAW, Γ point, dipole correction) then relaxed it for up to 12 steps, towards 0.12 eV/Å. Atoms tagged 0 stayed where the potentials put them, and those tagged 2 moved as one body. The undoped stacks' and crystalline oxides' values were calculated beforehand in the DFT code, with the same PAW files. A threshold shift is the vacuum step of a blank, which is the same stack with a layer of HfO₂, less this stack's.", "check_against_measurements": "This method missed its check: for six elements, differences between mean shifts were 0.32 V off, where 0.25 was allowed and predicting no change gives 0.44. That supports a large change's direction, and not its size. The other quantities are unchecked. No measured shift was compared for Nb. Measured with Y alone, in other stacks: −0.14 V for 0.1 nm of its oxide, and −0.22 V for 0.7 nm (Zheng et al., IEEE Transactions on Electron Devices, 2022).", "limits": "There is no silicon channel, gate metal or fixed charge, and the layer was put at the interface by hand. The potentials have no explicit long-range electrostatics. PET-MAD's energies favour large dipoles more than r²SCAN's do, so it probably exaggerates differences between layers. The slab's free faces can set its gap. The melt's height is fixed by an assumed volume for each oxide, which the added thickness mostly repeats.", "note": "This is one small glass. Its step scatters from glass to glass by 0.6 to 1.2 V, depending on the layer, so only the mean of many is a prediction. A state's shares are as the DFT code divides it among the atoms, and another division would give other shares.", "zero_of_the_shifts": "The blank only adds HfO₂ to HfO₂, which should shift nothing, yet its vacuum step lies 0.26 ± 0.05 V from that of the stack with no layer, for an unknown cause. So the zero of these shifts is unsure by about that much, and those from the blank were mostly more negative than the measured ones.", "threshold_shift_of_all_cells_V": {"mean": -0.374, "standard_error": 0.071, "cells": 128, "mean_from_the_stack_with_no_layer": -0.109}, "r2SCAN": {"vacuum_step_hafnia_less_silica_eV": -0.977, "slab_gap_eV": 3.375, "highest_filled_state_shares": {"O": 0.95, "Si": 0.0, "Hf": 0.05, "Y": 0.0, "Nb": 0.0}, "lowest_empty_state_shares": {"O": 0.33, "Si": 0.0, "Hf": 0.06, "Y": 0.02, "Nb": 0.59}, "threshold_shift_V": -0.713, "largest_force_left_eV_per_angstrom": 2.004, "dopants": {"Nb": {"effective_coordination_number": 4.79, "oxygen_bond_angstrom": 1.942, "share_of_its_oxygens_on_Si": 0.0, "share_of_its_oxygens_on_Hf": 0.7}, "Y": {"effective_coordination_number": 5.24, "oxygen_bond_angstrom": 2.272, "share_of_its_oxygens_on_Si": 0.44, "share_of_its_oxygens_on_Hf": 0.4}}, "Si_O_Si_bridges": 44, "oxygens_on_one_Si": 8, "O_O_bonds": 0}, "structure_from_the_learned_potentials": {"cell_angstrom": [10.5, 10.5, 29.0], "elements": "O O O O O O O O O Si O O Si Si O Si Si Si O O O O O O O Si O O O O O Si O O O O O O O O O O Si Si Si O Si O O O Si O O O Si Si O O Si Si Si O Si O Si Si O O Si O Si Si O Hf O O O O O O O Hf Hf O O O Hf Hf O Hf O O O Hf Hf O Hf O O O Hf O O O O O O Hf O O O O Hf O O Hf O Hf Hf O O O O Hf O Hf O O O O O Hf O Hf Hf O Hf Hf O Hf O Hf O O O O Y O Y Y O O Y O O Nb O O O O O O Y Y Nb O", "tags": "1001000100101011101011011101100011011110001100100000001011101111101100002221211212211121211222111111121212112122211111221221121112222212212221221111111111111111111111", "positions_angstrom": [[2.524, 3.688, 12.435], [7.977, 2.748, 6.724], [0.426, 9.484, 7.306], [2.083, 2.559, 10.071], [2.584, 2.646, 5.596], [4.185, 0.449, 6.057], [9.515, 9.741, 5.119], [1.743, 5.735, 9.843], [2.039, 4.202, 7.622], [7.746, 1.691, 7.919], [10.461, 3.81, 11.463], [6.371, 1.012, 7.462], [2.352, 1.095, 9.376], [0.568, 9.525, 5.68], [6.426, 4.375, 12.72], [5.285, 5.016, 9.559], [1.57, 6.626, 11.218], [9.56, 9.828, 8.094], [6.539, 0.125, 10.146], [1.297, 8.131, 5.182], [8.561, 6.363, 9.897], [3.884, 0.554, 9.616], [8.597, 4.931, 5.482], [0.114, 9.791, 12.645], [7.675, 2.284, 9.393], [2.343, 4.965, 13.498], [0.085, 3.268, 6.094], [8.101, 8.234, 11.686], [5.441, 6.236, 10.618], [8.351, 9.051, 7.338], [9.152, 0.88, 7.924], [5.559, 10.349, 6.715], [6.888, 4.041, 18.065], [0.191, 7.444, 11.032], [2.138, 6.81, 7.358], [1.167, 0.152, 10.074], [9.427, 9.049, 9.533], [4.802, 2.111, 12.623], [1.902, 4.151, 14.849], [9.245, 4.48, 8.066], [2.243, 1.184, 7.748], [7.773, 6.522, 7.433], [9.173, 7.774, 10.538], [4.673, 7.478, 11.323], [9.147, 3.828, 6.558], [1.614, 5.299, 5.299], [5.751, 3.144, 11.898], [8.038, 7.598, 5.097], [1.598, 0.23, 5.346], [6.657, 4.666, 8.693], [1.607, 3.85, 6.104], [4.051, 5.562, 8.616], [10.165, 6.702, 6.462], [6.602, 9.758, 5.576], [7.665, 1.216, 10.616], [1.216, 6.734, 6.023], [0.999, 1.578, 12.221], [1.318, 5.913, 12.681], [5.132, 10.002, 9.486], [2.69, 1.112, 6.179], [7.154, 8.239, 13.049], [3.054, 7.292, 11.458], [0.218, 0.328, 11.447], [4.809, 8.773, 10.421], [1.343, 3.002, 11.471], [8.066, 5.465, 8.614], [5.114, 3.667, 10.477], [9.174, 0.792, 11.006], [8.619, 6.443, 6.06], [5.19, 9.317, 7.947], [2.451, 5.576, 8.37], [8.099, 9.102, 5.726], [5.531, 3.834, 22.086], [4.061, 7.334, 23.473], [2.766, 2.087, 23.848], [1.491, 5.608, 20.227], [5.208, 9.084, 23.899], [6.856, 5.57, 20.255], [9.474, 2.3, 14.138], [8.061, 3.836, 21.896], [7.457, 2.011, 16.154], [6.648, 5.584, 22.377], [1.397, 2.087, 22.374], [4.152, 2.082, 19.941], [9.845, 7.146, 18.002], [5.152, 6.086, 16.574], [1.398, 9.086, 22.371], [6.973, 10.364, 15.724], [10.459, 2.084, 23.9], [2.812, 7.182, 19.737], [7.054, 7.28, 18.302], [2.767, 9.089, 23.846], [2.765, 5.59, 23.847], [4.061, 0.334, 23.476], [3.091, 3.7, 19.773], [4.095, 5.463, 19.973], [5.6, 2.78, 16.952], [9.834, 4.028, 17.306], [1.146, 9.299, 16.419], [0.022, 1.782, 16.383], [0.363, 5.464, 18.453], [2.811, 7.336, 21.889], [2.027, 9.051, 20.119], [5.206, 5.583, 23.899], [2.132, 1.063, 17.931], [8.016, 5.587, 23.853], [7.055, 2.025, 20.266], [5.907, 9.048, 18.468], [0.281, 3.837, 22.087], [6.824, 9.206, 20.278], [0.282, 7.336, 22.086], [10.46, 9.086, 23.899], [9.312, 7.336, 23.479], [8.934, 9.775, 15.986], [1.674, 3.792, 18.208], [7.971, 3.772, 19.776], [4.255, 10.182, 18.563], [10.052, 9.12, 17.522], [4.06, 3.833, 23.477], [8.062, 0.336, 21.894], [2.08, 6.514, 17.873], [8.018, 2.088, 23.854], [8.063, 7.335, 21.895], [2.919, 0.516, 19.786], [1.539, 2.102, 20.212], [6.649, 2.086, 22.379], [9.429, 2.417, 19.377], [9.26, 8.984, 19.644], [2.417, 0.602, 14.796], [2.811, 0.336, 21.89], [5.533, 0.336, 22.087], [9.314, 0.334, 23.477], [0.283, 0.336, 22.083], [1.396, 5.587, 22.373], [8.394, 7.2, 19.761], [5.208, 2.085, 23.903], [6.649, 9.085, 22.376], [8.358, 0.386, 19.727], [5.535, 7.335, 22.086], [9.311, 3.835, 23.48], [8.017, 9.088, 23.852], [5.58, 5.758, 18.539], [2.809, 3.836, 21.892], [10.458, 5.586, 23.901], [8.246, 4.481, 14.857], [4.943, 3.703, 15.389], [5.94, 5.748, 14.465], [5.549, 7.744, 12.689], [8.697, 3.809, 12.718], [3.274, 10.13, 16.533], [10.183, 0.353, 18.57], [3.679, 5.715, 14.016], [0.296, 0.207, 14.627], [5.64, 9.114, 16.411], [4.964, 1.119, 16.001], [8.981, 3.084, 15.799], [4.538, 7.589, 18.854], [9.361, 5.368, 19.812], [7.206, 2.251, 11.796], [7.066, 9.686, 13.826], [7.301, 0.053, 18.026], [4.262, 3.949, 17.959], [3.191, 5.187, 16.387], [3.548, 2.296, 14.253], [0.494, 2.131, 18.178], [7.577, 7.059, 14.032]]}, "structure_after_r2SCAN": {"cell_angstrom": [10.5, 10.5, 29.0], "elements": "O O O O O O O O O Si O O Si Si O Si Si Si O O O O O O O Si O O O O O Si O O O O O O O O O O Si Si Si O Si O O O Si O O O Si Si O O Si Si Si O Si O Si Si O O Si O Si Si O Hf O O O O O O O Hf Hf O O O Hf Hf O Hf O O O Hf Hf O Hf O O O Hf O O O O O O Hf O O O O Hf O O Hf O Hf Hf O O O O Hf O Hf O O O O O Hf O Hf Hf O Hf Hf O Hf O Hf O O O O Y O Y Y O O Y O O Nb O O O O O O Y Y Nb O", "tags": "1001000100101011101011011101100011011110001100100000001011101111101100002221211212211121211222111111121212112122211111221221121112222212212221221111111111111111111111", "positions_angstrom": [[2.339, 3.695, 12.152], [7.977, 2.748, 6.724], [0.426, 9.484, 7.306], [1.879, 2.549, 9.925], [2.584, 2.646, 5.596], [4.185, 0.449, 6.057], [9.515, 9.741, 5.119], [1.74, 5.676, 9.838], [2.039, 4.202, 7.622], [7.746, 1.691, 7.919], [10.189, 3.813, 11.338], [6.371, 1.012, 7.462], [2.262, 1.064, 9.354], [0.568, 9.525, 5.68], [6.003, 4.232, 12.741], [5.269, 4.957, 9.521], [1.588, 6.55, 11.22], [9.56, 9.828, 8.094], [6.44, 0.136, 10.143], [1.297, 8.131, 5.182], [8.651, 6.296, 9.869], [3.767, 0.461, 9.645], [8.597, 4.931, 5.482], [0.099, 9.683, 12.488], [7.646, 2.277, 9.392], [2.166, 4.747, 13.421], [0.085, 3.268, 6.094], [8.118, 8.117, 11.522], [5.503, 6.17, 10.565], [8.351, 9.051, 7.338], [9.152, 0.88, 7.924], [5.559, 10.349, 6.715], [6.792, 2.874, 17.767], [0.263, 7.426, 10.976], [2.138, 6.81, 7.358], [1.057, 0.13, 10.01], [9.462, 9.012, 9.499], [4.519, 1.903, 12.332], [1.546, 3.754, 14.545], [9.245, 4.48, 8.066], [2.243, 1.184, 7.748], [7.773, 6.522, 7.433], [9.259, 7.713, 10.448], [4.698, 7.368, 11.291], [9.147, 3.828, 6.558], [1.614, 5.299, 5.299], [5.516, 2.994, 11.82], [8.038, 7.598, 5.097], [1.598, 0.23, 5.346], [6.657, 4.666, 8.693], [1.607, 3.85, 6.104], [4.051, 5.562, 8.616], [10.165, 6.702, 6.462], [6.602, 9.758, 5.576], [7.556, 1.231, 10.631], [1.216, 6.734, 6.023], [0.886, 1.602, 12.074], [1.257, 5.882, 12.685], [5.061, 9.962, 9.503], [2.69, 1.112, 6.179], [7.272, 7.708, 12.845], [3.095, 7.154, 11.49], [0.099, 0.306, 11.375], [4.804, 8.706, 10.443], [1.077, 3.052, 11.267], [8.066, 5.465, 8.614], [5.022, 3.59, 10.365], [9.046, 0.72, 10.988], [8.619, 6.443, 6.06], [5.19, 9.317, 7.947], [2.451, 5.576, 8.37], [8.099, 9.102, 5.726], [5.4, 2.605, 21.797], [3.931, 6.106, 23.185], [2.635, 0.858, 23.56], [1.382, 4.396, 19.968], [5.077, 7.855, 23.61], [6.73, 4.351, 19.988], [9.452, 2.511, 13.845], [7.93, 2.607, 21.607], [7.382, 1.073, 15.683], [6.517, 4.355, 22.088], [1.266, 0.858, 22.085], [3.978, 0.81, 19.71], [9.694, 6.005, 17.777], [5.051, 4.788, 16.393], [1.268, 7.857, 22.082], [7.018, 9.436, 15.768], [10.328, 0.855, 23.611], [2.707, 5.986, 19.487], [6.908, 6.074, 18.018], [2.636, 7.86, 23.557], [2.634, 4.361, 23.559], [3.93, -0.895, 23.187], [2.965, 2.452, 19.495], [3.946, 4.242, 19.751], [5.457, 1.895, 16.429], [9.708, 3.101, 17.009], [1.23, 8.216, 16.145], [-0.285, 0.812, 16.032], [0.226, 4.351, 18.252], [2.681, 6.107, 21.6], [1.834, 7.832, 19.829], [5.075, 4.354, 23.61], [2.024, -0.003, 17.582], [7.885, 4.358, 23.564], [6.99, 0.823, 19.99], [5.76, 7.836, 18.18], [0.15, 2.608, 21.798], [6.723, 7.92, 19.973], [0.152, 6.108, 21.797], [10.329, 7.857, 23.61], [9.181, 6.107, 23.19], [9.012, 8.655, 15.973], [1.531, 2.656, 17.896], [7.855, 2.586, 19.491], [4.034, 8.88, 18.256], [10.196, 7.929, 17.384], [3.929, 2.604, 23.188], [7.931, -0.893, 21.606], [1.901, 5.444, 17.666], [7.887, 0.859, 23.565], [7.932, 6.106, 21.606], [2.719, -0.697, 19.466], [1.389, 0.922, 19.904], [6.518, 0.857, 22.09], [9.306, 1.275, 18.982], [9.206, 7.833, 19.414], [2.298, -0.131, 14.561], [2.68, -0.893, 21.601], [5.402, -0.893, 21.798], [9.183, -0.895, 23.189], [0.152, -0.893, 21.794], [1.266, 4.358, 22.084], [8.246, 6.078, 19.478], [5.077, 0.856, 23.615], [6.518, 7.856, 22.087], [8.32, -0.773, 19.48], [5.404, 6.106, 21.797], [9.18, 2.606, 23.192], [7.886, 7.859, 23.563], [5.45, 4.522, 18.378], [2.678, 2.607, 21.604], [10.328, 4.357, 23.612], [7.523, 3.909, 15.051], [4.206, 2.525, 15.06], [5.737, 5.523, 14.495], [5.577, 7.512, 12.674], [8.406, 4.166, 12.772], [3.283, 9.241, 16.162], [10.19, -0.791, 18.34], [3.487, 5.334, 14.128], [0.236, -0.89, 14.627], [5.713, 7.91, 16.074], [5.163, -0.012, 16.161], [8.681, 2.478, 15.534], [4.444, 6.36, 18.618], [9.212, 4.222, 19.576], [7.069, 2.271, 11.789], [7.354, 8.956, 13.87], [7.22, -1.113, 17.847], [4.172, 2.747, 17.746], [2.988, 4.095, 16.2], [2.809, 1.705, 13.6], [0.354, 1.018, 17.794], [7.736, 6.219, 13.376]]}, "run_times": ["melt and quench of 2 cells with the learned potential PET-MAD, 64 runs (166 atoms): 2,129 to 5,341 s each on 4 vCPUs (AMD EPYC, Intel Xeon).", "r²SCAN relaxation, 128 runs (166 atoms): 112 to 781 s each on 16 vCPUs (AMD EPYC, Intel Xeon).", "HSE06 single point, 4 runs (166 atoms): 390 to 720 s each on 16 vCPUs (AMD EPYC, Intel Xeon)."]}